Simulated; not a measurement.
{"formula": "HoNi10Si2", "space_group": "P4/nmm", "property": "plasma frequency and Fermi velocity", "method": {"name": "r²SCAN", "program": "Our DFT code and BoltzTraP2 26.3.1", "known_error": "In our tests on 28 metals, its plasma frequencies missed the measured ones by 13% in the median and were mostly too high, most of all in the magnets Fe and FeSn, at 1.7 and 2.6 times the measured."}, "notes": ["BoltzTraP2 interpolated the bands from 1179 irreducible k-points. The sums over the Fermi surface are at 300 K, without spin–orbit coupling. The plasma frequency is Drude's, unscreened. All electrons are taken to have one mean free path λ, which isn't calculated. Correlations that make electrons heavier are left out.", "These are the figures of the magnetic order that is given, and can change much with that order.", "The remaining notes are on the crystal's structure and ground state.", "Ho is calculated as trivalent, with its 4f electrons held in the core, so their moment and levels are left out. Its PAW file is pslibrary's, regenerated with an added f projector that was set by agreement with VASP."], "caution": "The crystal's structure or ground state is in some doubt; see the notes after the results.", "values": {"plasma_frequency_eV": 2.53, "rms_fermi_velocity_1e5_m_per_s": 1.95, "resistivity_times_mean_free_path_1e-16_ohm_m2": 17.1, "lowest_plasma_frequency_eV": 2.19, "highest_plasma_frequency_eV": 2.68, "resistivity_times_mean_free_path_along_best_axis_1e-16_ohm_m2": 16.0, "resistivity_times_mean_free_path_along_worst_axis_1e-16_ohm_m2": 19.9}, "structure": {"origin_choice": 2, "cell": {"a": 8.085, "c": 4.625}, "sites": [["Ho", "2c", 0.25, 0.25, 0.2197], ["Ni", "4d", 0, 0, 0], ["Ni", "8i", 0.25, 0.0256, 0.7285], ["Ni", "8i", 0.25, 0.6034, 0.2381], ["Si", "4e", 0, 0, 0.5]], "relaxed_in": "r²SCAN", "starting_structure": "a measured one from the Crystallography Open Database"}, "ground_state": {"method": "r²SCAN", "program": "our DFT code", "energy_above_hull_meV_per_atom": 11, "magnetic_order_without_4f_moments": "antiferromagnetic", "kind_of_order_is_decided_in_this_method": false}, "notes_on_the_results": {"notes": ["The plasma frequency is 2.68 eV in the ab plane and 2.19 along c, with a root mean square of 2.53. On their own k-mesh, these sums have 0.75 states per eV and atom at the Fermi level.", "The resistivity times λ is 16.0 × 10⁻¹⁶ Ω m² in the ab plane and 19.9 along c, with a harmonic mean of 17.1.", "The remaining notes are on the crystal's structure and ground state.", "The magnetic order is undecided, since the lowest states are too close to rank with confidence. Only some starts reach its moments, and DFT often gives such a metal moments that the real one lacks, so this one's may not be real. In the real crystal, ordered 4f spins can induce such weak moments, and set their order."]}, "run_times": {"this_property": ["Our DFT code, r²SCAN single point with band energies, 20 runs (26 atoms, 300 k-points, spin-polarised): from 2.1 min (bands at 36 k-points) to 9.5 min (bands at 159 k-points) on 16 vCPUs (Intel Xeon), summing to 80 min.", "BoltzTraP2, band interpolation and Boltzmann transport, 5 runs (26 atoms, 32 bands): from 6 s (36 irreducible k-points) to 17 s (1,179 irreducible k-points) on 4 vCPUs, summing to 45 s.", "Together these used 22 vCPU-hours."]}}